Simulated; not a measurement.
{"formula": "Rh5Zn", "space_group": "Cmmm", "property": "electric field gradients and quadrupole couplings", "method": {"name": "r²SCAN", "program": "dft", "known_error": "In our tests on 74 crystals, none a known magnet or with a U, 83 quadrupole couplings lay typically 10% from the measured ones, but small ones can be far off, and in four salts with nearly degenerate d orbitals Fe's Mössbauer splittings were mostly 1.6 to 3 times too large."}, "notes": ["The gradients are for atoms at rest. Vzz is the tensor's principal value of largest size. A coupling is the size of eQVzz/h, for the isotope's tabulated quadrupole moment Q (Stone, IAEA, INDC(NDS)-0833, 2021). A site's number counts its element's sites in the structure's order.", "The gradients are those of the magnetic state, whose order, uneven filling of the orbitals or slight distortion can give a site a gradient or an asymmetry that the structure's symmetry forbids. Where it makes a site's atoms differ, the largest is given. An NQR line leaves out the hyperfine field of that order, which would split it."], "caution": "Some of these results are doubtful; see the notes after them.", "values": {"sites": {"Rh1": {"Vzz_1e21_V_per_m2": -1.17, "asymmetry": 0.24}, "Rh2": {"Vzz_1e21_V_per_m2": 0.76, "asymmetry": 0.31}, "Rh3": {"Vzz_1e21_V_per_m2": -0.74, "asymmetry": 0.83}, "Zn": {"Vzz_1e21_V_per_m2": 0.28, "asymmetry": 0.74, "Vzz_axis": "along a", "isotope": "67Zn", "quadrupole_coupling_size_MHz": 0.833, "highest_NQR_line_MHz": 0.23}}}, "structure": {"cell": {"a": 3.796, "b": 11.463, "c": 3.779}, "sites": [["Rh", "2a", 0, 0, 0], ["Rh", "4i", 0, 0.334, 0], ["Rh", "4j", 0, 0.1694, 0.5], ["Zn", "2c", 0.5, 0, 0.5]], "relaxed_in": "r²SCAN", "starting_structure": "a calculated one from the Alexandria database"}, "ground_state": {"method": "r²SCAN", "program": "dft", "energy_above_hull_meV_per_atom": 59, "magnetic_order": "ferromagnetic", "kind_of_order_is_decided_in_this_method": false}, "notes_on_the_results": {"notes": ["At Rh1, Rh2 and Rh3, a coarser mesh of k-points may change the gradient by up to a quarter, or by 0.04 × 10²¹ V/m² where it is small.", "Where the asymmetry is near 1, Vzz's sign and axis say little.", "The remaining notes are on the crystal's structure and ground state.", "The magnetic order is undecided, since the lowest states are too close to rank with confidence. DFT often gives a metal weak moments that the real one lacks, so this one's may not be real."]}, "run_times": {"this_property": ["r²SCAN single point with electric field gradients, 2 runs (6 atoms, spin-polarised): 52 s (2,304 k-points) and 2.5 min (4,500 k-points) on 16 vCPUs (Intel Xeon)."]}}